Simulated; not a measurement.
{"formula": "YCu2Ge2", "space_group": "P4/nmm", "property": "Bader charges", "method": {"name": "r²SCAN, with Bader's analysis of the density", "program": "our DFT code", "known_error": "In our tests on over 100 crystals, our DFT code's and VASP's mean charges of an element differed by 0.01 e in the median, and by about 0.3 e at most, in perchlorates, where our DFT code's match a calculation with all the electrons."}, "notes": ["Sites are numbered by element in the order of the structure's list, and are given only where an element's atoms differ by 0.05 e or more.", "A Bader charge is not an oxidation state: in a salt it's usually smaller, and in an alloy it also counts how the atoms share the space.", "Our own script averages the atoms' charges, and gives any maximum of the density on a bond between two like atoms of a non-metal or metalloid to those atoms.", "Electrons between the atoms, as in an electride, count as an atom's unless the density has a maximum there."], "caution": "The crystal's structure or ground state is in some doubt; see the notes after the results.", "values": {"mean_charges_e": {"Y": 1.74, "Cu": -0.33, "Ge": -0.54}, "charges_of_unlike_sites_e": {"Cu1": -0.22, "Cu2": -0.43, "Ge1": -0.36, "Ge2": -0.73}, "mean_basin_volumes_Å3": {"Y": 15.7, "Cu": 14.7, "Ge": 19.4}}, "structure": {"origin_choice": 2, "cell": {"a": 4.085, "c": 10.056}, "sites": [["Y", "2c", 0.25, 0.25, 0.2445], ["Cu", "2a", 0.75, 0.25, 0], ["Cu", "2c", 0.25, 0.25, 0.6342], ["Ge", "2b", 0.75, 0.25, 0.5], ["Ge", "2c", 0.25, 0.25, 0.8676]], "relaxed_in": "r²SCAN", "starting_structure": "a calculated one from the Alexandria database"}, "ground_state": {"method": "r²SCAN", "program": "our DFT code", "energy_above_hull_meV_per_atom": 47, "magnetic_order": "none"}, "notes_on_the_results": {"notes": ["The remaining notes are on the crystal's structure and ground state.", "The crystal lies 47 meV per atom above another structure of this formula, one from the Materials Project in space group I4/mmm."]}, "run_times": {"this_property": ["Our DFT code, r²SCAN single point with Bader charges (10 atoms, 576 k-points): 29 s on 4 vCPUs (AMD EPYC)."]}}